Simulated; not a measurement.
{"formula": "Fr2NaMoI6", "space_group": "Fm-3m", "property": "Bader charges", "method": {"name": "r²SCAN+U+rVV10 (U = 2.7 eV on Mo), with Bader's analysis of the density", "program": "our DFT code", "known_error": "In our tests on over 100 crystals, our DFT code's and VASP's mean charges of an element differed by 0.01 e in the median, and by about 0.3 e at most, in perchlorates, where our DFT code's match a calculation with all the electrons."}, "notes": ["A Bader charge is not an oxidation state: in a salt it's usually smaller, and in an alloy it also counts how the atoms share the space.", "Our own script averages the atoms' charges, and gives any maximum of the density on a bond between two like atoms of a non-metal or metalloid to those atoms.", "The values leave out spin–orbit coupling.", "The remaining notes are on the crystal's structure and ground state.", "Nearly all the compounds of Fr from which the hull is built are copies of like elements' compounds, so a missing competing phase is likelier than usual.", "r²SCAN+U+rVV10 can choose the wrong magnetic order, or give one to a crystal that really has none."], "caution": "The crystal's structure or ground state is in some doubt; see the notes after the results.", "structure": {"cell": {"a": 11.842}, "sites": [["Fr", "8c", 0.25, 0.25, 0.25], ["Na", "4a", 0, 0, 0], ["Mo", "4b", 0.5, 0.5, 0.5], ["I", "24e", 0.2609, 0, 0]], "relaxed_in": "r²SCAN+U+rVV10 (U = 2.7 eV on Mo)", "starting_structure": "a guess, made by putting other elements into another crystal's structure, with its cell estimated from like compounds, by learned potentials and a fit to DFT's volumes"}, "values": {"mean_charges_e": {"Fr": 0.85, "Na": 0.87, "Mo": 1.29, "I": -0.64}, "mean_basin_volumes_Å3": {"Fr": 45.6, "Na": 9.6, "Mo": 16.8, "I": 49.6}}, "ground_state": {"method": "r²SCAN+U+rVV10", "program": "our DFT code", "energy_above_hull_meV_per_atom": 20, "magnetic_order": "antiferromagnetic"}, "notes_on_the_results": {"notes": ["The remaining notes are on the crystal's structure and ground state.", "The ground state's band edges weren't searched for again with spin–orbit coupling, so its gap with that may be too wide.", "The gap in r²SCAN+U+rVV10 may be too narrow, but a U on Mo or W can also open a gap in a crystal that is really a metal."]}, "run_times": {"this_property": ["Our DFT code, r²SCAN+U+rVV10 single point with Bader charges (20 atoms, 64 k-points, spin-polarised): 99 s on 16 vCPUs (Intel Xeon)."]}}